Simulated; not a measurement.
{"formula": "HfAs2O7", "space_group": "C2/c", "property": "dielectric response", "method": {"name": "r²SCAN perturbation theory, at 0 K", "program": "dft", "known_error": "In our tests against measurements, in r²SCAN, electronic permittivities under 5, in transition metals' compounds, were typically 10% off (4 crystals), and static ones under 20 were 4% off (85, mostly measured at room temperature)."}, "notes": ["The indices and the reflectance, at normal incidence, hold well below the gap and above the vibrations, and the polarisability is by Clausius and Mossotti's relation. A single permittivity is a mean over directions, and the single index and the reflectance follow from the mean electronic permittivity. The principal indices are listed lowest first, and the birefringence is their spread.", "Tensors have x along a and y in the plane of a and b, and a Born tensor is that of the atom at its site's listed position, with a row for each direction of the field. An element's sites are numbered in the structure's order.", "The listed frequencies are harmonic, at Γ and transverse, with each degenerate set given once. Stability away from Γ wasn't calculated.", "The values leave out spin–orbit coupling.", "The remaining notes are on the crystal's structure and ground state.", "The gap in r²SCAN is typically 20 to 30% too narrow, by our tests."], "structure": {"cell": {"a": 7.126, "b": 8.267, "c": 9.793, "beta": 103.17}, "sites": [["Hf", "4a", 0, 0, 0], ["As", "8f", 0.1895, 0.364, 0.2012], ["O", "4e", 0, 0.4667, 0.25], ["O", "8f", 0.1037, 0.1882, 0.1315], ["O", "8f", 0.1434, 0.16, 0.6505], ["O", "8f", 0.2411, 0.017, 0.9147]], "relaxed_in": "r²SCAN", "starting_structure": "a guess, made by putting other elements into another crystal's structure, and relaxing or resizing it with learned potentials"}, "values": {"static_permittivity": 9.86, "electronic_permittivity": 3.21, "ionic_permittivity": 6.66, "refractive_index": 1.79, "principal_refractive_indices": [1.755, 1.792, 1.824], "birefringence": 0.069, "reflectance_below_the_gap": 0.08, "electronic_polarisability_Å3_per_formula_unit": 14.2, "static_permittivity_tensor": [[10.7, 0, -0.4], [0, 8.21, 0], [-0.4, 0, 10.7]], "electronic_permittivity_tensor": [[3.22, 0, -0.02], [0, 3.08, 0], [-0.02, 0, 3.32]], "born_charges_e": [{"site": "Hf", "mean": 5.72, "tensor": [[5.4, -0.09, 0.53], [1.18, 5.4, 0.49], [-0.39, -0.38, 6.35]]}, {"site": "As", "mean": 4.04, "tensor": [[4.39, 0.29, -0.34], [0.88, 3.67, 0.52], [0.09, 0.33, 4.06]]}, {"site": "O1", "mean": -1.78, "tensor": [[-3.08, 0, 0.64], [0, -1.1, 0], [0.47, 0, -1.16]]}, {"site": "O2", "mean": -2.1, "tensor": [[-1.3, -0.58, -0.32], [-0.7, -3.0, -1.31], [-0.33, -1.27, -1.99]]}, {"site": "O3", "mean": -1.96, "tensor": [[-1.64, -0.43, -0.89], [-0.42, -1.47, -0.71], [-0.86, -0.8, -2.78]]}, {"site": "O4", "mean": -1.95, "tensor": [[-2.61, -0.54, 0.96], [-0.78, -1.35, 0.43], [1.06, 0.39, -1.88]]}], "infrared_active_frequencies_cm-1": [83, 102, 118, 121, 144, 174, 174, 183, 194, 195, 239, 258, 269, 298, 300, 337, 355, 374, 377, 409, 434, 459, 580, 773, 847, 856, 863, 864, 923, 952], "permittivity_that_each_adds": [0.12, 0.01, 0.26, 0.27, 0.13, 0.29, 0.52, 0.49, 0.24, 0.19, 1.15, 0.05, 0.84, 0.05, 0.36, 0.15, 0.13, 0.12, 0.04, 0.01, 0.1, 0.07, 0.08, 0.22, 0.35, 0.01, 0.1, 0.24, 0.02, 0.03], "other_optical_frequencies_cm-1": [75, 83, 102, 119, 167, 169, 182, 249, 263, 284, 313, 317, 362, 363, 398, 403, 410, 429, 478, 582, 779, 876, 878, 879, 925, 985, 1025], "highest_polar_longitudinal_frequency_cm-1": 1011}, "ground_state": {"method": "r²SCAN", "program": "dft", "energy_above_hull_meV_per_atom": 5, "magnetic_order": "none"}, "notes_on_the_results": {"notes": ["Of the 6.66 that the ions add to the mean permittivity, 1.15 comes from the vibration at 239 cm⁻¹ (kinetic energy 75% O, 14% Hf and 12% As) and 0.84 from that at 269 cm⁻¹ (72% O and 26% As). The lowest vibration that adds 0.1 or more is at 83 cm⁻¹ (50% Hf, 28% O and 22% As), and adds 0.12. The polar vibrations' mean frequency, weighted by what each adds and taken over inverse squares, is 205 cm⁻¹.", "The lowest optical vibration's kinetic energy is 51% As and 49% O, and the highest one's 86% O and 14% As.", "The structure's symmetry forbids piezoelectricity.", "The remaining notes are on the crystal's structure and ground state.", "The crystal lies 5 meV per atom above another structure of this formula, one built by analogy with a form of TiAs₂O₇, in space group P2_1/c."]}, "run_times": {"this_property": ["r²SCAN DFPT Γ-point phonons, permittivity and Born charges with their ground state (20 atoms, 45 k-points, further k-points of its own for the field's response): 94 s on 16 vCPUs (Intel Xeon)."]}}